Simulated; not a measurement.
{"formula": "RbK2MgBr5", "space_group": "Immm", "property": "band gap", "method": {"name": "HSE06, without phonons or spin–orbit coupling, but for the values that name the coupling", "program": "dft"}, "notes": ["Coordinates of k are in the reciprocal axes of the conventional cell."], "values": {"band_gap_eV": 5.01, "gap_type": "indirect", "valence_top_at": "zone-boundary point k = (0, 0, 1)", "conduction_bottom_at": "Γ", "least_direct_gap_eV": 5.04, "least_direct_gap_at": "Γ", "band_gap_with_spin_orbit_eV": 4.98}, "structure": {"cell": {"a": 5.127, "b": 7.65, "c": 15.363}, "sites": [["Rb", "2a", 0, 0, 0], ["K", "4j", 0.5, 0, 0.2927], ["Mg", "2c", 0.5, 0.5, 0], ["Br", "2d", 0.5, 0, 0.5], ["Br", "8l", 0, 0.2459, 0.3744]], "relaxed_in": "r²SCAN+rVV10", "starting_structure": "a calculated one from the Alexandria database"}, "ground_state": {"method": "r²SCAN+rVV10", "program": "dft", "energy_above_hull_meV_per_atom": 26, "band_gap_eV": 4.41, "magnetic_order": "none"}, "notes_on_the_results": {"notes": ["The gap with spin–orbit coupling is HSE06's, less the 0.03 eV that the coupling takes from the gap in r²SCAN on this structure."], "on_the_method": {"known_error": "In our tests on ten ionic halides to which it gave 4 to 6 eV, HSE06 was 1.1 to 2.6 eV narrower than the measured band gap."}}, "run_times": {"this_property": ["HSE06 single point with band energies (9 atoms, 16 k-points, bands at 3 k-points): 6 s on 16 vCPUs (Intel Xeon).", "r²SCAN single point, 2 runs (9 atoms): 6 s (45 k-points) and 8 s (135 k-points) on 4 vCPUs (Intel Xeon).", "r²SCAN single point with band energies, 2 runs (9 atoms, 45 k-points): 10 s (bands at 24 k-points) and 11 s (bands at 61 k-points) on 4 vCPUs (Intel Xeon).", "r²SCAN+SOC single point with band energies (9 atoms, 45 k-points, with a search for the band edges over many further k-points): 10 s on 16 vCPUs (Intel Xeon).", "Together these used 6.6 vCPU-minutes.", "Of these, the runs added for a study of the band edges with spin–orbit coupling (methods run: r²SCAN, r²SCAN+SOC) used 5.0 vCPU-minutes.", "A calculation may also rest on runs that weren't added for it."]}}